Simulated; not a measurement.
{"formula": "Ba2Sr2Zn3Si5", "space_group": "P-6m2", "property": "Bader charges", "method": {"name": "r²SCAN, with Bader's analysis of the density", "program": "our DFT code", "known_error": "In our tests on over 100 crystals, our DFT code's and VASP's mean charges of an element differed by 0.01 e in the median, and by about 0.3 e at most, in perchlorates, where our DFT code's match a calculation with all the electrons."}, "notes": ["Sites are numbered by element in the order of the structure's list, and are given only where an element's atoms differ by 0.05 e or more.", "A Bader charge is not an oxidation state: in a salt it's usually smaller, and in an alloy it also counts how the atoms share the space.", "Our own script averages the atoms' charges, and gives any maximum of the density on a bond between two like atoms of a non-metal or metalloid to those atoms.", "Electrons between the atoms, as in an electride, count as an atom's unless the density has a maximum there."], "values": {"mean_charges_e": {"Ba": 1.2, "Sr": 1.4, "Zn": -0.2, "Si": -0.92}, "charges_of_unlike_sites_e": {"Si1": -0.6, "Si2": -1.17, "Si3": -0.62, "Si4": -1.1}, "mean_basin_volumes_Å3": {"Ba": 28.1, "Sr": 19.8, "Zn": 20.8, "Si": 28.4}}, "structure": {"cell": {"a": 4.262, "c": 19.075}, "sites": [["Ba", "2g", 0, 0, 0.3691], ["Sr", "2g", 0, 0, 0.1194], ["Zn", "1c", "1/3", "2/3", 0], ["Zn", "2i", "2/3", "1/3", 0.2385], ["Si", "1d", "1/3", "2/3", 0.5], ["Si", "1e", "2/3", "1/3", 0], ["Si", "1f", "2/3", "1/3", 0.5], ["Si", "2h", "1/3", "2/3", 0.237]], "relaxed_in": "r²SCAN", "starting_structure": "a calculated one, made by putting other elements into a structure from the Materials Project or the Crystallography Open Database and relaxing it with the learned potential PET-OMat"}, "ground_state": {"method": "r²SCAN", "program": "our DFT code", "energy_above_hull_meV_per_atom": 34, "magnetic_order": "none"}, "run_times": {"this_property": ["Our DFT code, r²SCAN single point with Bader charges (12 atoms, 432 k-points): 21 s on 4 vCPUs (AMD EPYC)."]}}